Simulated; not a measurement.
{"formula": "Mg2SeS", "space_group": "P-4m2", "property": "electric field gradients and quadrupole couplings", "method": {"name": "r²SCAN", "program": "dft", "known_error": "In our tests on 74 crystals, 83 quadrupole couplings of various elements lay typically 10% from the measured ones, and within 25% four times in five, though small ones can be far off."}, "notes": ["The gradients are for atoms at rest. Vzz is the tensor's principal value of largest size. A coupling is the size of eQVzz/h, for the isotope's tabulated quadrupole moment Q (Stone, IAEA, INDC(NDS)-0833, 2021).", "The remaining notes are on the crystal's structure and ground state.", "The gap in r²SCAN is typically 20 to 30% too narrow, by our tests."], "structure": {"cell": {"a": 4.106, "c": 5.797}, "sites": [["Mg", "2g", 0, 0.5, 0.2627], ["Se", "1a", 0, 0, 0], ["S", "1c", 0.5, 0.5, 0.5]], "relaxed_in": "r²SCAN", "starting_structure": "a calculated one from the Materials Project"}, "values": {"sites": {"Mg": {"Vzz_1e21_V_per_m2": -0.21, "asymmetry": 0.79, "Vzz_axis": "at right angles to c", "isotope": "25Mg", "quadrupole_coupling_size_MHz": 1.03, "highest_NQR_line_MHz": 0.282}, "Se": {"Vzz_1e21_V_per_m2": 2.84, "asymmetry": 0.0}, "S": {"Vzz_1e21_V_per_m2": -1.26, "asymmetry": 0.0, "isotope": "33S", "quadrupole_coupling_size_MHz": 2.11, "highest_NQR_line_MHz": 1.06}}}, "ground_state": {"method": "r²SCAN", "program": "dft", "energy_above_hull_meV_per_atom": 26, "magnetic_order": "none"}, "run_times": {"this_property": ["r²SCAN single point with electric field gradients (4 atoms, 392 k-points): 5 s on 4 vCPUs (AMD EPYC)."]}}